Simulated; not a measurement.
{"title": "Cl₂ breaking the last Si–O back bond of (*O)SiF₃, on amorphous SiO₂ with 4.1 F per nm² (after 1 HF), at site 2", "sort": "cleavage of the last back bond", "process": "chemical etching, by neutral molecules or atoms in a vacuum, with no ions, light or solvent", "equation": "(*O)SiF₃ + Cl₂(g) → *OCl + SiClF₃(g)", "notation": "A star marks an atom that is bound to the rest of the solid, a dot a dangling bond, and (g) one molecule or atom in the gas.", "surface": "amorphous SiO₂ with 4.1 F per nm². The surface had already been through (*O)₂SiF₂ + HF(g) → (*O)SiF₃ + *OH. Each earlier step gave the lowest such product that a search found, whatever its barrier. The values are those of this slab's site 2 alone, and a glass's other sites can differ widely, even with the same formula.", "molecules": ["Cl₂, chlorine"], "series": [{"series": "A molecule breaks one of a surface atom's bonds (the proton's relay: none; the surface: amorphous SiO₂ with 4.1 F per nm²; the site: 2; the bond: to *O (a back bond); the atom's end groups: F₃; the atom's bonds to the solid: 1; the earlier steps: 1 × HF)", "what_changes": "the etchant", "here": "Cl₂"}, {"series": "A molecule breaks one of a surface atom's bonds (the etchant: Cl₂; the proton's relay: none; the atom's end groups: F₃; the atom's bonds to the solid: 1; the earlier steps: 1 × HF; the kind of bond: one to the solid)", "what_changes": "the surface and its site", "here": "amorphous SiO₂ with 4.1 F per nm²; site 2; (*O)SiF₃; bond to *O (a back bond)"}, {"series": "A molecule breaks one of a surface atom's bonds (the etchant: Cl₂; the proton's relay: none; the surface: amorphous SiO₂ with 4.1 F per nm²; the site: 2; the atom's end groups at first: F₂; the kind of bond: one to the solid; the earlier steps' gas: HF)", "what_changes": "the number of earlier steps on that atom", "here": "1, (*O)SiF₃, bond to *O (a back bond)"}], "method": {"slab": "The slab was cut from a glass that the learned potential PET-MAD-S 1.6 quenched from the melt, and that r²SCAN+rVV10 relaxed to zero stress. Its lower part is held, and the cut bonds there are capped with H or OH. That potential chose which silanols to condense, and annealed the top, and r²SCAN+rVV10 then chose among several forms. F took the place of every silanol's OH, and one Si bears two. For this record DFT relaxed all but the 34 held atoms of the slab's 97 (Si₂₉H₇O₅₄F₇), in a periodic cell of 12.05 by 12.04 Å at 91° (1.45 nm²) that is 27.5 Å high.", "dft": "Plane-wave PAW DFT, with a cutoff of 570 eV (around which the plane waves fade out), the Γ point alone, Gaussian smearing of 0.01 eV and a dipole correction. Each gas is one molecule in a box, at the same cutoff. Structures were converged on r²SCAN+rVV10's own forces, to 0.03 eV/Å unless a doubt says otherwise, by our optimiser, in which a learned potential only chooses the next point. Each energy is then a single point with a search for lower electronic states, magnetic ones included. The values in HSE06-D3(BJ), rev-vdW-DF2 and RPBE are such single points on r²SCAN+rVV10's structures, and not those methods' own minima or saddles. RPBE has no dispersion term, so can put a state that dispersion binds, as it does a large adsorbed molecule, far too high.", "search": "Paths were searched with the potential PET-MAD (PET-MAD-S 1.6, learned from r²SCAN without spin), with D3(BJ) added. From 1 choice of reacting atoms it relaxed 112 poses with the bonds half made, tried to climb from 16 of them to saddles, and drove the bonds from 10 other starts, and found 11 paths, repeats included. One of the lowest paths was then tried in DFT. Each saddle has a negative curvature in DFT, and was followed down on both sides. A lower path, or another reaction altogether, may exist. Any barrier between the gas and the path's start wasn't searched for in DFT. Beside those counts, a second search from 40 new starts, with another learned potential, offered DFT no further path. Paths that begin after some other reaction were refused. The lowest product was also sought by a second search, from new starts.", "clusters": "A value “on a cluster” is the slab's in HSE06-D3(BJ), plus the named method's less HSE06-D3(BJ)'s on H3Cl2F3OSi2, which is cut from each structure around the reacting atoms, with H on its 3 cut bonds. A gas is its own cluster. Those runs are the DFT code's, all-electron and scalar-relativistic, with the functionals in x2c-TZVPPall with added diffuse functions, and with no counterpoise correction. CCSD(T) is on restricted Hartree–Fock orbitals, with a frozen core and frozen natural orbitals, in x2c-TZVPPall, and MP2 adds the step to x2c-QZVPPall with diffuse functions, without extrapolating. Whatever the cluster leaves out, such as most of a molecule's binding by dispersion, stays the hybrid's. As a test of the cut, the change from r²SCAN+rVV10 to HSE06-D3(BJ) in the reaction energy differs by 0.01 eV between cluster and slab, or 1% of that value. The lowest product has a cluster of its own, around its reacting atoms and any other changed bonds, which is cut from the surface before the step too. No test of that cut is given.", "zero_point_terms": "They are harmonic, from the vibrations of 8 atoms at and around the reacting bonds, with all the others held.", "warnings": "The optimiser's points go through the program's interface for dynamics, which can warn of a trajectory's energy whenever the search jumps to an unrelated structure. A real change of electronic state at a given structure shows against its single point, and is then listed as a doubt."}, "known_errors": ["Where 17 saddles from the same search were set against experiments, mostly for small molecules on silicon and metals, r²SCAN+rVV10's energy from the gas was off by 0.38 eV on average (70% of their mean size), and too low in 16. Against seven measured activation energies of eliminations from silanes, halodisilanes and germanes in the gas, r²SCAN+rVV10 with zero-point terms was off by 0.18 eV on average (8%), and missed our mark on the changes between like reactions (0.28 eV off, or about 100% of their mean size). On those molecules ωB97M-V (7%) and CCSD(T) (5%) met our marks. The highest step of one atom's removal didn't predict the measured activation energies of eight whole etches of Si and SiO₂, and missed our mark. Three of those, all by halogens or their atoms, had a stage for which no path to a stable product was found, and the other five were off by 0.8 eV on average (about 80%).", "In a random 44 steps with a whole barrier, a harder search from another seed moved that by a mean 0.04 eV (3%), and lowered no highest saddle by over 0.05 eV, but in two it found only a barrier 0.3 or 0.5 eV (5 or 48%) higher. Of eight with a partial or stray path, it lowered one by 1.05 eV (75% of those barriers' mean). Of 11 with no barrier, it gave a saddle in one. ", "Energies are electronic ones, extrapolated to no smearing, with no zero-point, thermal or entropy terms and no spin–orbit coupling. They hold for this slab and coverage, and the slab's size wasn't varied for this case.", "A surface that earlier steps prepared may not be in its lowest form. "], "doubts": ["In this step both of the molecule's halves form new bonds. A step in which one atom is taken and the rest escapes as a radical wasn't searched, and may be easier."], "reacting_bonds": {"mechanism_searched": "The reacting Si atom gains Cl, and the O atom from which it parts gains Cl.", "site_and_mechanism": "directly", "bonds_to_form": ["Si72–Cl98", "O70–Cl99"], "bonds_to_break": ["Cl98–Cl99", "Si72–O70"]}, "outcome": "One saddle was found on the path.", "values": [{"quantity": "barrier", "definition": "The energy of the saddle less that of the adsorbed complex. The path itself starts 0.04 eV above the latter, and no barrier between those two was calculated.", "eV": {"r²SCAN+rVV10": 3.09, "CCSD(T) on a cluster": null, "HSE06-D3(BJ)": 3.51, "rev-vdW-DF2": 2.98, "RPBE": 3.46, "ωB97M-V on a cluster": null}, "agreement": "The slab's 3 methods with dispersion span 0.53 eV, or 17% of r²SCAN+rVV10's value.", "zero_point_term_to_add_eV": {"r²SCAN+rVV10": -0.04}}, {"quantity": "saddle's energy from the gas", "definition": "The energy of the saddle less that of the reactants apart. It's negative where the saddle lies below the gas's level.", "eV": {"r²SCAN+rVV10": 2.85, "CCSD(T) on a cluster": null, "HSE06-D3(BJ)": 3.3, "rev-vdW-DF2": 2.81, "RPBE": 3.58, "ωB97M-V on a cluster": null}, "agreement": "The slab's 3 methods with dispersion agree on the sign, and span 0.49 eV, or 17% of r²SCAN+rVV10's value. RPBE, without dispersion, has the same sign as r²SCAN+rVV10.", "zero_point_term_to_add_eV": {"r²SCAN+rVV10": -0.02}}, {"quantity": "reverse barrier", "definition": "The energy of the saddle less that of the path's end.", "eV": {"r²SCAN+rVV10": 1.8, "CCSD(T) on a cluster": null, "HSE06-D3(BJ)": 2.2, "rev-vdW-DF2": 1.76, "RPBE": 2.3, "ωB97M-V on a cluster": null}, "agreement": "The slab's 3 methods with dispersion span 0.44 eV, or 24% of r²SCAN+rVV10's value.", "zero_point_term_to_add_eV": {"r²SCAN+rVV10": -0.02}}, {"quantity": "largest rise", "definition": "Each method's own largest rise from one state to a later one, between the reactants and the products, among the states that it calculated. In r²SCAN+rVV10 it's from the adsorbed complex to the saddle.", "eV": {"r²SCAN+rVV10": 3.09, "CCSD(T) on a cluster": null, "HSE06-D3(BJ)": 3.51, "rev-vdW-DF2": 2.98, "RPBE": 3.58, "ωB97M-V on a cluster": null}, "agreement": "The slab's 3 methods with dispersion span 0.53 eV, or 17% of r²SCAN+rVV10's value.", "zero_point_term_to_add_eV": {"r²SCAN+rVV10": -0.04}}, {"quantity": "adsorption energy", "definition": "The energy of the adsorbed complex less that of the reactants apart. It's negative where the gas binds, before it reacts. Only places near the reacting sites were searched.", "eV": {"r²SCAN+rVV10": -0.24, "CCSD(T) on a cluster": -0.19, "HSE06-D3(BJ)": -0.21, "rev-vdW-DF2": -0.17, "RPBE": 0.12, "ωB97M-V on a cluster": -0.21}, "agreement": "The slab's 3 methods with dispersion agree on the sign, and span 0.07 eV, or 29% of r²SCAN+rVV10's value. RPBE, without dispersion, has the opposite sign to r²SCAN+rVV10.", "zero_point_term_to_add_eV": {"r²SCAN+rVV10": 0.02}}, {"quantity": "reaction energy", "definition": "The energy of the products apart less that of the reactants apart. It's negative where the step releases energy. The surface after was relaxed from this path's end, and may not be in its lowest form.", "eV": {"r²SCAN+rVV10": 1.42, "CCSD(T) on a cluster": 1.53, "HSE06-D3(BJ)": 1.46, "rev-vdW-DF2": 1.32, "RPBE": 1.09, "ωB97M-V on a cluster": 1.46}, "agreement": "The slab's 3 methods with dispersion agree on the sign, and span 0.14 eV, or 10% of r²SCAN+rVV10's value. RPBE, without dispersion, has the same sign as r²SCAN+rVV10.", "zero_point_term_to_add_eV": {"r²SCAN+rVV10": -0.02}}, {"quantity": "reaction energy to the lowest product found", "definition": "The same equation's energy, to the lowest product of a separate search over sites and conformers, which a learned potential proposed and DFT relaxed. No path to that product was calculated. This case's series take this value. Its route or site: directly. In it O70 is bonded to Si79 and Cl99; Cl99 is bonded to O70.", "eV": {"r²SCAN+rVV10": 1.29, "CCSD(T) on a cluster": 1.38, "HSE06-D3(BJ)": 1.31, "rev-vdW-DF2": 1.19, "RPBE": 1.13, "ωB97M-V on a cluster": 1.32}, "agreement": "The slab's 3 methods with dispersion agree on the sign, and span 0.12 eV, or 9% of r²SCAN+rVV10's value. RPBE, without dispersion, has the same sign as r²SCAN+rVV10."}, {"quantity": "reaction energy before anything leaves", "definition": "The energy of the path's end less that of the reactants apart.", "eV": {"r²SCAN+rVV10": 1.05, "CCSD(T) on a cluster": 1.17, "HSE06-D3(BJ)": 1.1, "rev-vdW-DF2": 1.05, "RPBE": 1.29, "ωB97M-V on a cluster": 1.09}, "agreement": "The slab's 3 methods with dispersion agree on the sign, and span 0.05 eV, or 5% of r²SCAN+rVV10's value. RPBE, without dispersion, has the same sign as r²SCAN+rVV10.", "zero_point_term_to_add_eV": {"r²SCAN+rVV10": 0.0}}, {"quantity": "desorption energy of what leaves", "definition": "The energy of the products apart less that of the path's end. It includes the surface's relaxation afterwards, and no barrier to it was searched for.", "eV": {"r²SCAN+rVV10": 0.38, "CCSD(T) on a cluster": 0.36, "HSE06-D3(BJ)": 0.36, "rev-vdW-DF2": 0.27, "RPBE": -0.2, "ωB97M-V on a cluster": 0.37}, "agreement": "The slab's 3 methods with dispersion agree on the sign, and span 0.11 eV, or 29% of r²SCAN+rVV10's value. RPBE, without dispersion, has the opposite sign to r²SCAN+rVV10.", "zero_point_term_to_add_eV": {"r²SCAN+rVV10": -0.02}}], "rate_constants": {"about": "log₁₀ of rates in s⁻¹ over one saddle at one site, by harmonic transition-state theory. Each takes its method's energies, and r²SCAN+rVV10's quantum vibrations of the atoms that the zero-point terms cover, with those under 50 cm⁻¹ raised to that. The spread is that of the methods with dispersion. It isn't the whole error, since tunnelling, other paths, anharmonic motion and the other atoms' entropy are left out. None is given where a barrier is too low for the theory, or from a molecule that the method binds by under 3kT. They haven't been checked against measurements, and aren't rates of growth or etching.", "tables": [{"of": "From the gas over the saddle. It's for a free site and an ideal gas at 1 Torr, and holds while adsorbed molecules mostly desorb again. None is given where they would mostly fill the site.", "rates": [{"celsius": 25, "log10_per_second": {"r²SCAN+rVV10": -46.3, "HSE06-D3(BJ)": -53.9, "rev-vdW-DF2": -45.6, "RPBE": -58.7}, "spread_in_decades": 8.3}, {"celsius": 250, "log10_per_second": {"r²SCAN+rVV10": -25.5, "HSE06-D3(BJ)": -29.8, "rev-vdW-DF2": -25.1, "RPBE": -32.5}, "spread_in_decades": 4.7}, {"celsius": 600, "log10_per_second": {"r²SCAN+rVV10": -14.3, "HSE06-D3(BJ)": -16.9, "rev-vdW-DF2": -14.0, "RPBE": -18.5}, "spread_in_decades": 2.9}]}, {"of": "From the adsorbed complex over the saddle. The molecule can desorb instead, so this doesn't rank gases by how readily they react.", "rates": [{"celsius": 25, "log10_per_second": {"r²SCAN+rVV10": -40.1, "HSE06-D3(BJ)": -47.3, "rev-vdW-DF2": -38.3, "RPBE": null}, "spread_in_decades": 9.0}, {"celsius": 250, "log10_per_second": {"r²SCAN+rVV10": -18.0, "HSE06-D3(BJ)": -22.1, "rev-vdW-DF2": -16.9, "RPBE": null}, "spread_in_decades": 5.2}]}, {"of": "Backwards from the path's end over the saddle. The molecule can desorb instead, so this doesn't rank gases by how readily they react.", "rates": [{"celsius": 25, "log10_per_second": {"r²SCAN+rVV10": -18.3, "HSE06-D3(BJ)": -25.0, "rev-vdW-DF2": -17.6, "RPBE": null}, "spread_in_decades": 7.4}, {"celsius": 250, "log10_per_second": {"r²SCAN+rVV10": -5.3, "HSE06-D3(BJ)": -9.2, "rev-vdW-DF2": -4.9, "RPBE": null}, "spread_in_decades": 4.3}, {"celsius": 600, "log10_per_second": {"r²SCAN+rVV10": 1.6, "HSE06-D3(BJ)": -0.7, "rev-vdW-DF2": 1.8, "RPBE": null}, "spread_in_decades": 2.5}]}]}, "notes": ["CCSD(T) on a cluster gave no energy for the saddle. A closed shell or a doublet on the cluster can't stand for the slab's spin.", "ωB97M-V on a cluster gave no energy for the saddle. A closed shell or a doublet on the cluster can't stand for the slab's spin."], "states": {"about": "All of these are r²SCAN+rVV10's, unless a key names another method. An atom's number is its place in the cell, and a bonded neighbour is any atom within about 1.3 times the sum of the covalent radii, which at a saddle can be a mere contact. Energies count from the surface before the step, with any arriving gas far away. An imaginary wavenumber is from DFT's curvature along a direction that the optimiser's model gave, so its size is a lower limit. Atoms' moments are Hirshfeld's. A slab's gap and edges are those of the whole thin slab at its k-points, surface states and underside included, so they aren't the material's own. Where a molecule has no bound empty level, its LUMO is a state of its box. The dipole is the whole cell's, and is positive where its positive end is on top.", "in_order": [{"state": "the surface before the step", "is": "a minimum", "lengths_Å": {"Si72–O70": 1.6}, "bonded_neighbours_Å": {"O70": "Si72 1.60, Si79 1.60", "Si72": "F93 1.56, F96 1.56, F92 1.57, O70 1.60"}, "bader_charges_e": {"O70": -1.67, "Si72": 3.39}, "gap_eV": {"r²SCAN+rVV10": 6.46, "HSE06-D3(BJ)": 7.63}, "band_edges_from_the_vacuum_eV": {"r²SCAN+rVV10": {"highest_filled": -8.77, "lowest_empty": -2.31}, "HSE06-D3(BJ)": {"highest_filled": -9.74, "lowest_empty": -2.11}}, "dipole_e_Å": -0.81, "angles_deg": {"Si72–O70–Si79": 141}}, {"state": "the arriving gas", "is": "a molecule of Cl₂", "lengths_Å": {"Cl98–Cl99": 1.99}, "bonded_neighbours_Å": {"Cl98": "Cl99 1.99", "Cl99": "Cl98 1.99"}, "bader_charges_e": {"Cl98": 0.0, "Cl99": 0.0}, "homo_lumo_gap_eV": {"r²SCAN+rVV10": 3.47, "HSE06-D3(BJ)": 4.75}}, {"state": "the adsorbed complex", "is": "a minimum off the path, the lowest that was found with the gas whole, which may lie at another site", "energy_eV": -0.24, "lengths_Å": {"Cl98–Cl99": 1.99, "Cl99–F91": 2.88, "Cl98–Si72": 3.66}, "bonded_neighbours_Å": {"Si72": "F96 1.56, F93 1.57, F92 1.57, O70 1.60", "F91": "Si71 1.58", "Cl98": "Cl99 1.99", "Cl99": "Cl98 1.99"}, "bader_charges_e": {"Si72": 3.39, "F91": -0.86, "Cl98": -0.01, "Cl99": 0.02, "sum over the atoms from the gas": 0.01}, "gap_eV": {"r²SCAN+rVV10": 3.51, "HSE06-D3(BJ)": 4.82}, "dipole_e_Å": -0.82}, {"state": "the path's start", "is": "a minimum", "energy_eV": -0.2, "lengths_Å": {"Si72–Cl98": 4.1, "O70–Cl99": 3.29, "Cl98–Cl99": 1.99, "Si72–O70": 1.6}}, {"state": "the saddle", "is": "a saddle", "energy_eV": 2.85, "lengths_Å": {"Si72–Cl98": 2.26, "O70–Cl99": 2.03, "Cl98–Cl99": 2.83, "Si72–O70": 1.77}, "angles_deg": {"Cl99–Cl98–Si72": 76, "O70–Si72–Cl98": 85, "Cl98–Cl99–O70": 66, "Si72–O70–Cl99": 113}, "imaginary_wavenumber_per_cm": 1004, "bonded_neighbours_Å": {"O70": "Si79 1.66, Si72 1.77, Cl99 2.03", "Si72": "F96 1.58, F93 1.58, F92 1.62, O70 1.77, Cl98 2.26", "Cl98": "Si72 2.26", "Cl99": "O70 2.03"}, "bader_charges_e": {"O70": -1.34, "Si72": 3.34, "Cl98": -0.48, "Cl99": 0.16}, "moments_muB": {"cell": 0.0, "Cl98": -0.34, "O70": 0.16, "Cl99": 0.16}, "gap_eV": {"r²SCAN+rVV10": 0.69, "HSE06-D3(BJ)": 1.46}, "dipole_e_Å": -0.75}, {"state": "the path's end", "is": "a minimum", "energy_eV": 1.05, "lengths_Å": {"Si72–Cl98": 2.0, "O70–Cl99": 1.69, "Cl98–Cl99": 3.73, "Si72–O70": 3.17}, "bonded_neighbours_Å": {"O70": "Si79 1.65, Cl99 1.69", "Si72": "F92 1.56, F93 1.57, F96 1.57, Cl98 2.00", "Cl98": "Si72 2.00", "Cl99": "O70 1.69"}, "bader_charges_e": {"O70": -1.09, "Si72": 3.32, "Cl98": -0.76, "Cl99": 0.26}, "gap_eV": {"r²SCAN+rVV10": 4.16, "HSE06-D3(BJ)": 5.65}, "dipole_e_Å": -0.64}, {"state": "the surface after the step", "is": "a minimum", "lengths_Å": {"O70–Cl99": 1.69}, "bonded_neighbours_Å": {"O70": "Si79 1.64, Cl99 1.69", "Cl99": "O70 1.69"}, "bader_charges_e": {"O70": -1.08, "Cl99": 0.25}, "gap_eV": {"r²SCAN+rVV10": 4.17, "HSE06-D3(BJ)": 5.66}, "band_edges_from_the_vacuum_eV": {"r²SCAN+rVV10": {"highest_filled": -8.17, "lowest_empty": -4.0}, "HSE06-D3(BJ)": {"highest_filled": -9.01, "lowest_empty": -3.35}}, "dipole_e_Å": -0.65}, {"state": "the leaving gas", "is": "a molecule of SiClF₃", "lengths_Å": {"Si72–Cl98": 2.0}, "bonded_neighbours_Å": {"Si72": "F96 1.56, F93 1.56, F92 1.56, Cl98 2.00", "Cl98": "Si72 2.00"}, "bader_charges_e": {"Si72": 3.32, "Cl98": -0.77}, "homo_lumo_gap_eV": {"r²SCAN+rVV10": 8.66, "HSE06-D3(BJ)": 9.2}}]}, "structures": {"about": "Positions in Å of the reacting groups and the atoms that hold them, with the vacuum along +z. The minima and saddles are r²SCAN+rVV10's. The slab is periodic in its plane, so two bonded atoms may be printed a cell apart.", "the path's start": "O70 9.93 6.38 15.35; Si72 8.73 7.41 15.63; Si79 11.49 6.32 15.00; F92 8.71 8.51 14.52; F93 8.93 8.12 17.01; F96 7.36 6.66 15.67; Cl98 10.49 5.41 18.75; Cl99 9.13 4.31 17.79", "the saddle": "O70 9.89 6.60 15.44; Si72 8.96 8.08 15.71; Si79 11.48 6.40 15.01; F92 9.60 8.60 14.31; F93 9.31 9.41 16.50; F96 7.49 7.81 15.22; Cl98 8.53 7.18 17.73; Cl99 8.91 4.94 16.05", "the path's end": "O70 9.88 6.53 15.37; Si72 8.33 8.83 16.91; Si79 11.47 6.35 15.01; F92 9.48 9.45 16.05; F93 7.48 9.98 17.53; F96 7.41 7.95 15.99; Cl98 9.10 7.72 18.39; Cl99 9.03 5.11 15.73"}, "notes_on_the_results": {"doubts": ["This is one patch of 1.5 nm² of one glass, whose sites differ from each other and from other patches'. It has strained small rings, and hollows about 5 Å deep. Its highest filled level lies at its back."]}, "run_times": ["search for the lowest product with the learned potential PET-MAD and D3(BJ), 2 runs (97 to 99 atoms): 178 to 509 s each on 16 vCPUs (AMD EPYC, Intel Xeon).", "r²SCAN+rVV10 relaxation, with the learned potential PET-MAD choosing the steps, 12 runs (94 to 99 atoms): 36 to 135 s each on 16 vCPUs (AMD EPYC, Intel Xeon).", "r²SCAN+rVV10 single point, with a search for lower electronic states, 18 runs (94 to 99 atoms): 43 to 236 s each on 16 vCPUs (AMD EPYC, Intel Xeon, Intel Xeon 6975P-C).", "r²SCAN+rVV10 relaxation of a molecule in the DFT code, with the learned potential PET-MAD choosing the steps, 4 runs (2 to 5 atoms): 11 to 26 s each on 8 vCPUs (AMD EPYC, Intel Xeon).", "r²SCAN+rVV10 single point of a molecule in the DFT code, with a search for lower electronic states, 4 runs (2 to 5 atoms): 17 to 30 s each on 8 vCPUs (AMD EPYC, Intel Xeon).", "relaxations with the learned potential PET-MAD and D3(BJ) (97 atoms): 203 s on 8 vCPUs (Intel Xeon).", "search for the step's paths with the learned potential PET-MAD and D3(BJ) (99 atoms): 2,323 s on 16 vCPUs (AMD EPYC).", "starts for a second search with the learned potential PET-MAD and D3(BJ) (99 atoms): 597 s on 8 vCPUs (AMD EPYC).", "searches for saddles and their ends with a learned potential, and not DFT (99 atoms): 198 s on one shared H100.", "r²SCAN+rVV10 search for saddles and their ends in the DFT code, with the learned potential PET-MAD choosing the steps, 2 runs (99 atoms): 1,605 to 8,577 s each on 16 vCPUs (AMD EPYC, Intel Xeon).", "first guesses at the step's saddles with the learned potential PET-MAD and D3(BJ) (99 atoms): 575 s on 16 vCPUs (AMD EPYC).", "relaxations with a learned potential, and not DFT (94 atoms): 36 s on one shared H100.", "checks of the proposed structures with the learned potential PET-MAD and D3(BJ) (99 atoms): 37 s on 8 vCPUs (Intel Xeon).", "rev-vdW-DF2 single point, with a search for lower electronic states, 2 runs (94 to 97 atoms): 51 to 73 s each on 16 vCPUs (Intel Xeon).", "RPBE single point, with a search for lower electronic states, 2 runs (94 to 97 atoms): 59 to 81 s each on 16 vCPUs (Intel Xeon).", "HSE06-D3(BJ) single point, with a search for lower electronic states, 2 runs (94 to 97 atoms): 13 s each on one H100.", "ωB97M-V single point, with a search for lower electronic states (94 atoms): 32 s on one H100.", "rev-vdW-DF2 single point of a molecule in the DFT code, with a search for lower electronic states, 2 runs (2 to 5 atoms): 14 to 25 s each on 8 vCPUs (AMD EPYC, Intel Xeon).", "RPBE single point of a molecule in the DFT code, with a search for lower electronic states, 2 runs (2 to 5 atoms): 6 to 9 s each on 8 vCPUs (AMD EPYC).", "HSE06-D3(BJ) single point of a molecule in the DFT code, with a search for lower electronic states, 2 runs (2 to 5 atoms): 15 to 26 s each on 8 vCPUs (AMD EPYC, Intel Xeon).", "rev-vdW-DF2 single points on 4 structures in the DFT code, with a search for lower electronic states (99 atoms): 357 s on 16 vCPUs (Intel Xeon).", "RPBE single points on 4 structures in the DFT code, with a search for lower electronic states (99 atoms): 130 s on 16 vCPUs (AMD EPYC).", "HSE06-D3(BJ) single points on 4 structures in the DFT code, with a search for lower electronic states (99 atoms): 59 s on one H100.", "r²SCAN+rVV10 force constants by finite differences in the DFT code, 5 runs (94 to 99 atoms): 296 to 1,754 s each on 16 vCPUs (AMD EPYC, Intel Xeon).", "r²SCAN+rVV10 force constants by finite differences in the DFT code, 2 runs (2 to 5 atoms): 26 to 125 s each on 8 vCPUs (AMD EPYC, Intel Xeon).", "single points of a molecule or a capped cluster in HSE06-D3(BJ), ωB97M-V, r²SCAN+rVV10, in a triple-zeta basis, in the DFT code, 7 runs (2 to 11 atoms): 4 to 13 s each on 8 vCPUs (AMD EPYC, AMD EPYC 9755, Intel Xeon).", "CCSD(T) of a molecule or a capped cluster in a triple-zeta basis, with MP2 in a quadruple-zeta one, in the DFT code, 3 runs (9 to 11 atoms): 25 to 45 s each on 16 vCPUs (AMD EPYC, Intel Xeon 6975P-C).", "CCSD(T) of a molecule or a capped cluster in a triple-zeta basis, with MP2 in a quadruple-zeta one, in the DFT code, 4 runs (2 to 6 atoms): 7 to 23 s each on 8 vCPUs (AMD EPYC, AMD EPYC 9755)."]}